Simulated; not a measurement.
{"formula": "SrZn5", "space_group": "P6/mmm", "property": "vacancy", "of": {"defect": "Sr vacancy", "charge": 0}, "method": {"name": "r²SCAN supercell, relaxed in a fixed cell", "program": "dft", "known_error": "In 25 pure metals the vacancy's energy was 0.3 eV from the measured one on average and up to 1.1 eV off; no alloy or metallic compound was checked, and of magnetic compounds only two oxides, whose O vacancies were 0.3 and 0.9 eV too high."}, "notes": ["It is in a supercell of 54 atoms that repeats every 9.5 Å.", "Its cell was run without spin, so no moment was looked for.", "In the compound the chemical potential of Sr is at most its element's, and wherever it is lower, the vacancy costs less by as much.", "The remaining notes are on the crystal's structure and ground state.", "A real form can lie above another if it is made at high pressure or temperature. DFT can also misrank two forms, as r²SCAN puts rutile above anatase, and hcp Co above bcc."], "values": {"formation_energy_with_its_atom_put_in_its_element_eV": 2.26, "the_same_with_no_atom_moved_eV": 2.86, "element_as": "fcc Sr (space group Fm-3m, ferromagnetic in r²SCAN, unlike the real metal; the moments lower that metal by about 8 meV per Sr atom)", "change_of_net_moment_muB": null}, "structure": {"cell": {"a": 5.476, "c": 4.2}, "sites": [["Sr", "1a", 0, 0, 0], ["Zn", "2c", "1/3", "2/3", 0], ["Zn", "3g", 0.5, 0, 0.5]], "relaxed_in": "r²SCAN", "starting_structure": "a calculated one from the Materials Project"}, "ground_state": {"method": "r²SCAN", "program": "dft", "energy_above_hull_meV_per_atom": 27, "magnetic_order": "none"}, "notes_on_the_results": {"notes": ["Relaxing moves the nearest atoms: 18 Zn by between 0.41 Å inwards and 0.12 Å outwards. The distances that shorten by 0.4 Å or more, to under 3.6 Å, are 6 Zn–Zn from 3.16 to 2.75 Å.", "A learned potential (PET-OMat) gave DFT its first guess, and found no other low minimum by pushing the atoms around this vacancy. From the undistorted crystal, DFT reached the same energy.", "The remaining notes are on the crystal's structure and ground state.", "The crystal lies 27 meV per atom above another structure of this formula, a measured one (COD 2310336) in space group Pnma."]}, "run_times": {"this_property": ["The learned potential PET-OMat, relaxations of a supercell with a vacancy (53 atoms, 1 defect position): 26 s on 16 vCPUs (AMD EPYC).", "r²SCAN relaxation in a fixed cell, 2 runs (53 atoms, 3×3×3 k-mesh): 83 s (4 steps) and 1.8 min (6 steps) on 4 vCPUs (Intel Xeon).", "r²SCAN relaxation in a fixed cell (54 atoms, 3×3×3 k-mesh, 5 steps): 4 s on one H100 GPU.", "r²SCAN single point, 4 runs: from 9 s (6 atoms, 243 k-points) to 1.8 min (53 atoms, 180 k-points) on 4 vCPUs, summing to 3.0 min.", "Together these used 31 vCPU-minutes and 4 s of an H100.", "Its runs, timed or not, include those on the perfect crystal, but not any shared ones behind its element's energy."]}}